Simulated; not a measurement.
{"formula": "FeScO3", "space_group": "P6_3/mmc", "property": "altermagnetism and spin splitting", "method": {"name": "r²SCAN+U (U = 2.5 eV on Fe)", "program": "dft", "known_error": "Its classing of a given order agreed with a second analysis for all 137 antiferromagnets in our tests, so it is as sure as the calculated order and structure."}, "notes": ["These values belong to the calculated collinear order, which may well not be the real one, and another order would have others.", "The remaining notes are on the crystal's structure and ground state.", "Another structure of this formula, one from the Materials Project in space group P6_3cm, lies 10 meV per atom below the crystal.", "In our tests on oxides, the gap in r²SCAN with a U missed measured ones by 0.5 eV on average, and was about as often too wide as too narrow.", "r²SCAN+U can choose the wrong magnetic order, or give one to a crystal that really has none."], "caution": "The crystal's structure or ground state is in some doubt; see the notes after the results.", "structure": {"cell": {"a": 3.309, "c": 11.898}, "sites": [["Fe", "2c", "1/3", "2/3", 0.25], ["Sc", "2a", 0, 0, 0], ["O", "2b", 0, 0, 0.25], ["O", "4f", "1/3", "2/3", 0.0823]], "relaxed_in": "r²SCAN+U (U = 2.5 eV on Fe)", "starting_structure": "a calculated one from the Alexandria database"}, "values": {"is_altermagnet": false, "largest_spin_moment_within_a_sphere_μB": 3.81}, "measured": ["Measured on ScFeO3 (R3c): ordered moment 3.71 μB (for Fe, 5 K, neutron powder diffraction).", "Measured on ScFeO3 (R3c): ordered moment 3.71 μB (for Fe, roughly, at 5 K)."], "ground_state": {"method": "r²SCAN+U", "program": "dft", "energy_above_hull_meV_per_atom": 33, "magnetic_order": "antiferromagnetic"}, "notes_on_the_results": {"notes": ["In the calculated order, spins are opposed in 2/3 of the Fe–Fe pairs at 3.31 Å. The real crystal's pattern can be another.", "It isn't an altermagnet, since a translation takes one spin's atoms to the other's, which makes the two spins' bands the same at every k-point. None of the orders that were searched is one.", "The remaining notes are on the crystal's structure and ground state.", "A non-collinear magnetic order, of which none was calculated, is likely to be lower.", "In its magnetic order, a distortion shifts atoms by up to 0.02 Å, which is averaged out in the structure that is given."]}}